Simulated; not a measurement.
{"material": "ZrCo on ZnO(0001)", "family": "contacts to zinc oxide and gallium oxide", "design": {"semiconductor": "ZnO", "face": "(0001)", "contact": "ZrCo"}, "name": "ZrCo on ZnO(0001)", "semiconductor": "ZnO", "semiconductor_face": "(0001)", "contact": "ZrCo", "contact_structure": "relaxed from COD 1524036", "contact_space_group": "Pm-3m", "spin": "collinear, started from parallel moments", "terminating_element": null, "segregated_element": null, "method": "Periodic cells of alternating semiconductor and contact, each with two interfaces and its own orientation of the contact, which takes the strain. The learned potential PET-MAD chose each cell's endings and arrangement. Our DFT code then relaxed all but the semiconductor's middle in r²SCAN (PAW, 480 eV). A barrier joins r²SCAN's Fermi level to the bulk's HSE06 band edges through the electrostatic potential in that middle, with spin–orbit coupling in the valence edge. It is the named face's, and the interface energy is the mean of that face's and the opposite one's. The interface energy is against the bulk semiconductor and the strained contact, whose strain energy is r²SCAN's, at the chemical potentials given, which are in the middle of any range that is left free, and against the pure element for any added atoms. What any stress in that crystal adds to their difference is taken out. The comparison with measurements doesn't test that strain energy. The interface energy with no reservoir has each cell at the potentials that favour it least, of those that the two crystals allow. A relaxation has settled once its forces are under 0.12 eV/Å and the next step promises under 0.03 eV, or once they are under 0.35 eV/Å and two steps have gained under 0.03 eV.", "check_against_measurements": {"summary": "This method failed its comparison with measurements on such contacts. Against published electron barriers of 28 contacts on ZnO and β-Ga₂O₃, it was 0.57 eV off (root mean square), and 0.28 eV too low on average. The difference between two contacts was 0.75 eV off, which is worse than the 0.25 eV of predicting none, as it makes barriers vary with the metal far more than measured ones do. Compounds and interface energies are unchecked. That comparison came before the search was made to favour stoichiometric faces, and a rerun of most of its cases was still worse than predicting none. The calculated gaps of ZnO and β-Ga₂O₃ are only 2.50 and 4.19 eV, against a measured 3.35 (as quoted in Allen's thesis, University of Canterbury, 2008) and 4.88 (as quoted by Mock et al., Physical Review B 96, 245205, 2017), so hole barriers are probably too low. So these values are this method's, and aren't known to be a real contact's.", "properties": {}}, "notes": ["on this polar face the barrier is rough, as the potential's slope in the semiconductor's middle is followed in a straight line to the face", "every interface is clean and at 0 K; the search lets the outer 3 to 4 Å of each crystal mix, which for a reactive metal can take up most or all of the contact, as that may be only 11 Å thick", "the search is short and can miss the lowest arrangement, and the barriers have no image lowering or band bending", "the k-mesh is shifted to leave out the zone's centre, so states at a band's very edge aren't sampled; a negative barrier means that the Fermi level lies in the band, and its size is rough", "VASP supplied the band edges' small steps from the k-mesh to the true extrema, and the spin–orbit shift", "in choosing the cells, any more or less O than a stoichiometric face has was priced at whichever end of the semiconductor's range of chemical potentials favours it least", "the search could add or remove outer atoms, so the element that meets the contact needn't be the one that usually ends this face"], "caution": "Some of these results are doubtful; see the notes after them.", "electron_barrier_eV": -0.77, "hole_barrier_eV": 3.27, "hse06_band_gap_eV": 2.5, "interface_energy_J_per_m2": -2.89, "interface_energy_with_no_reservoir_J_per_m2": -1.2, "values_are": "means over the cells", "cells_without_a_result": 0, "barrier_standard_error_eV": 0.27, "barrier_standard_error_is": "from the 0.27 eV by which such a contact's cells usually scatter", "chemical_potentials_against_the_elements_eV": {"Zn": -1.64, "O": -1.64, "Zr": -0.34, "Co": -0.34}, "cells": [{"contact_face": "(111)", "contact_strains_percent": [-5.6, -5.6], "area_angstrom2": 63.6, "formula": "Co23O63Zn56Zr29", "electron_barrier_eV": -0.77, "hole_barrier_eV": 3.27, "interface_energy_J_per_m2": -2.89, "rough_electron_barrier_at_the_opposite_face_eV": null, "depth_of_the_deepest_atom_whose_bonding_differs_from_the_bulks_angstrom": 5.4, "k_mesh": [4, 4, 1], "largest_force_eV_per_angstrom": 0.11, "relaxation_settled": true, "thickest_mixed_layer_angstrom": 2.7, "contact_atoms": 52, "contact_atoms_over_3.6_angstrom_from_the_semiconductors": 24, "structure_from_the_learned_potential": {"lattice_angstrom": [[-1.619, 8.415, 0.0], [-6.478, -5.61, 0.0], [-0.381, -2.012, 36.377]], "species": ["Co", "Co", "Co", "Co", "Zr", "Zr", "Zr", "Zr", "Co", "Co", "Co", "O", "Co", "Zr", "Zr", "Zn", "Zn", "Zr", "O", "O", "O", "O", "O", "O", "Zr", "Zn", "Zn", "Zn", "Zn", "Zn", "O", "O", "O", "O", "O", "O", "O", "Zn", "Zn", "Zn", "Zn", "Zn", "Zn", "Zn", "O", "O", "O", "O", "O", "O", "O", "Zn", "Zn", "Zn", "Zn", "Zn", "Zn", "Zn", "O", "O", "O", "O", "O", "O", "O", "Zn", "Zn", "Zn", "Zn", "Zn", "Zn", "Zn", "O", "O", "O", "O", "O", "O", "O", "Zn", "Zn", "Zn", "Zn", "Zn", "Zn", "Zn", "O", "O", "O", "O", "O", "O", "O", "Zn", "Zn", "Zn", "Zn", "Zn", "Zn", "Zn", "O", "O", "O", "O", "O", "O", "O", "Zn", "Zn", "Zn", "Zn", "Zn", "Zn", "Zn", "Zn", "Zn", "Zn", "O", "Zn", "Zn", "O", "Zn", "Zn", "O", "O", "O", "O", "O", "O", "Zr", "Zr", "Zr", "Zr", "O", "O", "Zr", "O", "O", "O", "O", "Co", "Co", "Co", "Zr", "Zr", "Zr", "Zr", "Co", "Co", "Co", "Co", "Zr", "Zr", "Zr", "Zr", "Co", "Co", "Co", "Co", "Zr", "Zr", "Zr", "Zr", "Co", "Co", "Co", "Co", "Zr", "Zr", "Zr", "Zr"], "cartesian_positions_angstrom": [[-4.142, 4.012, -16.099], [-6.608, -3.04, -15.99], [-3.34, -0.178, -15.711], [-7.333, 1.265, -15.446], [-3.569, 6.219, -14.718], [-5.692, -1.158, -14.496], [-2.52, 2.344, -14.591], [-6.357, 3.751, -14.546], [-0.779, 0.094, -14.121], [-1.66, 4.74, -14.165], [-4.976, 1.276, -14.018], [-1.731, 1.235, -12.953], [-4.18, -2.712, -12.832], [-3.312, -0.143, -12.748], [-7.373, 1.122, -12.687], [-3.414, 4.596, -12.562], [-4.998, 2.796, -12.147], [-6.601, -3.875, -11.674], [-1.672, 8.225, -11.003], [-4.963, -2.65, -10.934], [-6.641, 0.195, -10.819], [-3.292, 0.026, -10.684], [-1.494, 2.738, -10.658], [-3.226, 5.63, -10.481], [-4.973, 4.765, -10.19], [-3.366, 2.056, -10.194], [-5.064, -0.756, -10.146], [-1.54, 4.591, -10.079], [-6.253, 2.057, -10.063], [-1.596, -0.84, -10.007], [-4.879, -0.927, -8.22], [-3.246, 1.887, -8.217], [-4.878, 4.68, -8.167], [-1.61, 4.65, -8.132], [-6.477, 1.861, -8.147], [-6.426, -3.775, -8.188], [-1.624, -0.925, -8.097], [-1.547, 2.726, -7.582], [-3.269, 0.024, -7.526], [-6.462, -5.555, -7.497], [-3.184, 5.615, -7.476], [-4.963, -2.78, -7.488], [-6.494, -0.006, -7.481], [-4.841, 2.759, -7.467], [-4.853, -2.791, -5.543], [-6.478, -0.001, -5.535], [-3.248, 0.01, -5.566], [-4.858, 2.808, -5.538], [0.0, -0.006, -5.531], [-1.618, 2.797, -5.583], [-3.242, 5.607, -5.534], [-6.484, -3.738, -4.902], [-1.62, 4.649, -4.902], [-4.853, -0.925, -4.89], [-6.486, 1.868, -4.89], [-1.628, -0.928, -4.902], [-3.22, 1.874, -4.899], [-4.865, 4.681, -4.892], [-6.478, -3.74, -2.929], [-1.619, 4.675, -2.929], [-4.858, -0.935, -2.929], [-6.478, 1.87, -2.929], [-1.619, -0.935, -2.929], [-3.239, 1.87, -2.929], [-4.858, 4.675, -2.929], [-4.858, -2.805, -2.296], [-6.478, 0.0, -2.296], [-3.239, 0.0, -2.296], [-4.858, 2.805, -2.296], [0.0, 0.0, -2.296], [-1.619, 2.805, -2.296], [-3.239, 5.61, -2.296], [-4.858, -2.805, -0.316], [-6.478, 0.0, -0.316], [-3.239, 0.0, -0.316], [-4.858, 2.805, -0.316], [0.0, 0.0, -0.316], [-1.619, 2.805, -0.316], [-3.239, 5.61, -0.316], [-6.478, -3.74, 0.316], [-1.619, 4.675, 0.316], [-4.858, -0.935, 0.316], [-6.478, 1.87, 0.316], [-1.619, -0.935, 0.316], [-3.239, 1.87, 0.316], [-4.858, 4.675, 0.316], [-6.478, -3.74, 2.296], [-1.619, 4.675, 2.296], [-4.858, -0.935, 2.296], [-6.478, 1.87, 2.296], [-1.619, -0.935, 2.296], [-3.239, 1.87, 2.296], [-4.858, 4.675, 2.296], [-4.858, -2.805, 2.929], [-6.478, 0.0, 2.929], [-3.239, 0.0, 2.929], [-4.858, 2.805, 2.929], [0.0, 0.0, 2.929], [-1.619, 2.805, 2.929], [-3.239, 5.61, 2.929], [-4.853, -2.779, 4.926], [-6.459, 0.031, 4.916], [-3.24, -0.039, 4.94], [-4.906, 2.784, 4.929], [-0.007, -0.013, 4.972], [-1.645, 2.823, 4.941], [-3.22, 5.61, 4.93], [-6.464, -3.732, 5.491], [-1.564, 4.712, 5.651], [-4.908, -0.937, 5.691], [-6.506, 1.876, 5.724], [-1.616, -0.964, 5.612], [-3.278, 1.818, 5.563], [-4.849, 4.67, 5.236], [-1.898, 2.719, 7.516], [-3.548, -0.259, 7.67], [-6.258, 0.435, 7.807], [-6.516, -3.577, 7.51], [-2.316, 5.234, 7.921], [-4.394, 2.182, 7.798], [-1.61, -1.101, 7.707], [-7.913, 2.876, 7.947], [-5.324, -2.083, 8.104], [-3.666, -2.524, 9.115], [-6.403, -0.829, 9.375], [-3.346, 0.234, 9.614], [-4.732, 2.741, 9.611], [-0.455, 0.236, 9.798], [-2.715, 5.168, 9.845], [-1.92, -1.203, 9.994], [-4.881, 4.551, 10.5], [-7.377, -0.628, 11.064], [-4.073, 1.378, 11.092], [-1.009, 2.974, 11.655], [-4.262, 6.145, 11.659], [-0.298, 0.837, 11.739], [-5.732, 0.511, 11.789], [-4.903, -3.783, 11.765], [-1.795, 6.927, 11.691], [-3.977, 3.333, 12.088], [-2.573, 0.473, 13.084], [-6.026, -2.579, 13.082], [-6.856, 1.591, 13.078], [-3.131, 6.583, 13.344], [-2.339, 2.827, 13.382], [-5.7, 3.856, 13.62], [-5.061, -0.371, 13.669], [-0.264, 0.56, 14.324], [-1.155, 4.827, 14.406], [-4.505, 1.953, 15.0], [-3.709, -2.261, 15.007], [-6.294, -2.799, 15.586], [-2.636, 0.226, 15.687], [-7.123, 1.493, 15.534], [-3.513, 4.402, 15.84], [-5.322, -0.383, 16.301], [-2.126, 2.457, 17.031], [-6.081, 3.866, 16.548], [-2.979, 6.659, 17.016], [-0.405, 0.502, 17.742], [-3.816, -2.096, 17.624], [-1.107, 4.92, 17.688], [-4.654, 1.836, 17.65], [-6.179, -2.72, 18.574], [-2.878, 0.152, 18.802], [-6.97, 1.498, 19.06], [-3.762, 4.334, 18.49], [-2.919, 6.588, 19.744], [-6.121, 3.926, 19.544], [-2.055, 2.592, 19.62], [-5.384, -0.464, 19.822]]}, "structure_relaxed_in_r2scan": {"lattice_angstrom": [[-1.619, 8.415, 0.0], [-6.478, -5.61, 0.0], [-0.286, -1.928, 36.454]], "species": ["Co", "Co", "Co", "Co", "Zr", "Zr", "Zr", "Zr", "Co", "Co", "Co", "O", "Co", "Zr", "Zr", "Zn", "Zn", "Zr", "O", "O", "O", "O", "O", "O", "Zr", "Zn", "Zn", "Zn", "Zn", "Zn", "O", "O", "O", "O", "O", "O", "O", "Zn", "Zn", "Zn", "Zn", "Zn", "Zn", "Zn", "O", "O", "O", "O", "O", "O", "O", "Zn", "Zn", "Zn", "Zn", "Zn", "Zn", "Zn", "O", "O", "O", "O", "O", "O", "O", "Zn", "Zn", "Zn", "Zn", "Zn", "Zn", "Zn", "O", "O", "O", "O", "O", "O", "O", "Zn", "Zn", "Zn", "Zn", "Zn", "Zn", "Zn", "O", "O", "O", "O", "O", "O", "O", "Zn", "Zn", "Zn", "Zn", "Zn", "Zn", "Zn", "O", "O", "O", "O", "O", "O", "O", "Zn", "Zn", "Zn", "Zn", "Zn", "Zn", "Zn", "Zn", "Zn", "Zn", "O", "Zn", "Zn", "O", "Zn", "Zn", "O", "O", "O", "O", "O", "O", "Zr", "Zr", "Zr", "Zr", "O", "O", "Zr", "O", "O", "O", "O", "Co", "Co", "Co", "Zr", "Zr", "Zr", "Zr", "Co", "Co", "Co", "Co", "Zr", "Zr", "Zr", "Zr", "Co", "Co", "Co", "Co", "Zr", "Zr", "Zr", "Zr", "Co", "Co", "Co", "Co", "Zr", "Zr", "Zr", "Zr"], "cartesian_positions_angstrom": [[-4.02, 3.992, -16.022], [-6.479, -3.017, -15.996], [-3.2, -0.129, -15.808], [-7.242, 1.24, -15.545], [-3.417, 6.275, -14.689], [-5.575, -0.985, -14.577], [-2.381, 2.291, -14.615], [-6.289, 3.692, -14.538], [-0.67, 0.113, -14.095], [-1.607, 4.686, -14.193], [-4.868, 1.382, -14.076], [-1.614, 1.264, -12.922], [-4.113, -2.643, -12.904], [-3.247, -0.037, -12.707], [-7.3, 1.128, -12.7], [-3.382, 4.484, -12.592], [-4.975, 2.745, -12.066], [-6.52, -3.919, -11.582], [-1.753, 8.167, -10.976], [-4.916, -2.612, -10.922], [-6.633, 0.218, -10.793], [-3.294, 0.04, -10.658], [-1.386, 2.73, -10.581], [-3.215, 5.6, -10.489], [-4.968, 4.732, -10.189], [-3.304, 2.127, -10.233], [-5.066, -0.747, -10.153], [-1.536, 4.607, -10.098], [-6.354, 2.12, -10.063], [-1.651, -0.901, -9.998], [-4.878, -0.922, -8.204], [-3.244, 1.9, -8.223], [-4.875, 4.679, -8.151], [-1.603, 4.652, -8.121], [-6.488, 1.864, -8.128], [-6.41, -3.78, -8.131], [-1.638, -0.93, -8.071], [-1.547, 2.731, -7.607], [-3.271, 0.048, -7.541], [-6.472, -5.572, -7.485], [-3.183, 5.607, -7.476], [-4.943, -2.766, -7.478], [-6.492, 0.002, -7.491], [-4.846, 2.76, -7.487], [-4.849, -2.789, -5.52], [-6.476, -0.003, -5.528], [-3.248, 0.013, -5.562], [-4.856, 2.805, -5.536], [-0.002, -0.01, -5.504], [-1.616, 2.799, -5.578], [-3.238, 5.602, -5.524], [-6.484, -3.737, -4.914], [-1.615, 4.649, -4.909], [-4.85, -0.92, -4.895], [-6.48, 1.868, -4.897], [-1.633, -0.93, -4.908], [-3.218, 1.879, -4.908], [-4.861, 4.674, -4.898], [-6.478, -3.74, -2.929], [-1.619, 4.675, -2.929], [-4.858, -0.935, -2.929], [-6.478, 1.87, -2.929], [-1.619, -0.935, -2.929], [-3.239, 1.87, -2.929], [-4.858, 4.675, -2.929], [-4.858, -2.805, -2.296], [-6.478, 0.0, -2.296], [-3.239, 0.0, -2.296], [-4.858, 2.805, -2.296], [0.0, 0.0, -2.296], [-1.619, 2.805, -2.296], [-3.239, 5.61, -2.296], [-4.858, -2.805, -0.316], [-6.478, 0.0, -0.316], [-3.239, 0.0, -0.316], [-4.858, 2.805, -0.316], [0.0, 0.0, -0.316], [-1.619, 2.805, -0.316], [-3.239, 5.61, -0.316], [-6.478, -3.74, 0.316], [-1.619, 4.675, 0.316], [-4.858, -0.935, 0.316], [-6.478, 1.87, 0.316], [-1.619, -0.935, 0.316], [-3.239, 1.87, 0.316], [-4.858, 4.675, 0.316], [-6.478, -3.74, 2.296], [-1.619, 4.675, 2.296], [-4.858, -0.935, 2.296], [-6.478, 1.87, 2.296], [-1.619, -0.935, 2.296], [-3.239, 1.87, 2.296], [-4.858, 4.675, 2.296], [-4.858, -2.805, 2.929], [-6.478, 0.0, 2.929], [-3.239, 0.0, 2.929], [-4.858, 2.805, 2.929], [0.0, 0.0, 2.929], [-1.619, 2.805, 2.929], [-3.239, 5.61, 2.929], [-4.842, -2.805, 4.889], [-6.433, 0.012, 4.925], [-3.236, -0.021, 4.912], [-4.882, 2.786, 4.923], [-0.02, -0.016, 4.945], [-1.634, 2.833, 4.929], [-3.242, 5.628, 4.9], [-6.447, -3.735, 5.499], [-1.58, 4.737, 5.61], [-4.87, -0.97, 5.714], [-6.502, 1.888, 5.696], [-1.636, -0.945, 5.619], [-3.258, 1.825, 5.552], [-4.844, 4.667, 5.346], [-1.858, 2.883, 7.503], [-3.623, -0.276, 7.744], [-6.297, 0.688, 7.871], [-6.55, -3.55, 7.504], [-2.408, 5.418, 7.802], [-4.214, 2.154, 7.862], [-1.701, -1.065, 7.693], [-8.04, 2.896, 7.973], [-5.259, -2.145, 8.103], [-3.66, -2.542, 9.216], [-6.38, -0.724, 9.257], [-3.421, 0.152, 9.708], [-4.712, 2.623, 9.664], [-0.555, 0.287, 9.834], [-2.689, 5.181, 9.767], [-1.968, -1.194, 10.115], [-4.774, 4.468, 10.495], [-7.394, -0.622, 10.909], [-4.061, 1.301, 11.21], [-0.88, 3.054, 11.63], [-4.164, 5.992, 11.755], [-0.318, 0.842, 11.769], [-5.691, 0.287, 11.854], [-4.823, -4.008, 11.71], [-1.718, 6.913, 11.635], [-3.865, 3.281, 12.105], [-2.526, 0.467, 13.166], [-5.86, -2.632, 13.099], [-6.824, 1.535, 13.112], [-3.032, 6.623, 13.381], [-2.196, 2.84, 13.45], [-5.531, 3.935, 13.612], [-5.016, -0.248, 13.872], [-0.176, 0.685, 14.51], [-1.065, 4.914, 14.845], [-4.3, 2.039, 15.056], [-3.529, -2.144, 15.057], [-5.972, -2.701, 15.698], [-2.526, 0.26, 15.73], [-6.824, 1.685, 15.69], [-3.453, 4.458, 15.843], [-5.107, -0.273, 16.625], [-1.88, 2.586, 16.839], [-5.894, 3.948, 16.788], [-2.691, 6.752, 16.854], [-0.275, 0.656, 17.791], [-3.506, -2.058, 17.743], [-1.002, 4.917, 17.717], [-4.312, 2.003, 17.746], [-5.915, -2.622, 18.635], [-2.672, 0.22, 18.856], [-6.728, 1.627, 18.773], [-3.5, 4.429, 18.645], [-2.636, 6.705, 19.811], [-5.909, 3.977, 19.668], [-1.842, 2.646, 19.708], [-5.181, -0.317, 19.812]]}}], "notes_on_the_results": {"why_null": "Values of rough_electron_barrier_at_the_opposite_face_eV that aren't known to be sound are left out.", "notes": ["in cell 1 one or more of the contact's atoms have at least four O neighbours, as in their oxide, which the mixed layer's thickness can miss; the barrier is that of this reacted interface", "in cell 1 the two interfaces together hold much more O than the semiconductor's formula gives, as the search could add and remove atoms; a real contact with less O to draw on could have another barrier", "at electron barriers under 0.37 eV the Fermi level is inside r²SCAN's own conduction band, whose electrons may hold the barrier up", "in its cell the two crystals have mixed, so the interface isn't abrupt: the barrier there is that of the mixed layer found, and not of the contact's own crystal and face, and the interface energy includes the heat of that reaction, as far as this thin cell and short search let it go", "the search could add or remove atoms at the chemical potentials given, as if from a reservoir, and the interface energy includes what that gained; had the two crystals been their only source, with pure elements left over, the same cells would give −1.20 J/m², or less if those elements reacted in turn", "the learned potential has no spin; in r²SCAN the moments were started parallel, and some may have turned over; no other start was tried, though another order may lie lower, and the real crystal may be antiferromagnetic or nonmagnetic"]}, "run_times": ["structure search with the learned potential PET-MAD (171 atoms): 860 s on 16 vCPUs (AMD EPYC).", "r²SCAN relaxation in our DFT code (171 atoms): 2,423 s on 16 vCPUs (Intel Xeon).", "r²SCAN single point in our DFT code (171 atoms): 2,083 s on 60 vCPUs (Intel Xeon).", "r²SCAN relaxation of the bulk contact, strained and unstrained, in our DFT code (2 atoms): 49 s on 4 vCPUs (Intel Xeon)."]}